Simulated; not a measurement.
{"property": "core-level binding energies and their shifts (XPS)", "surface": "bare β-Ga₂O₃(010)", "species": "MoO2Cl2 (dichlorodioxomolybdenum), adsorbed whole. Its Mo is bonded to 2 O of the surface; 1 of its O is bonded to 1 Ga of the surface; 2 of its Cl are each bonded to 1 Ga of the surface. Within the slab 1 Ga–O bond formed.", "structure_from": "r²SCAN+rVV10 in our DFT code relaxed it, after a search with a learned potential. It's the lowest structure found in which the adsorbate stays whole, but the search also met a lower product of a reaction. In that functional it lies at -3.33 eV from the clean slab and the free adsorbate.", "series": ["Core levels after adsorption of compounds of Mo on bare β-Ga₂O₃(010), changing the ligands", "Core levels after adsorption of MoO2Cl2 on bare oxides, changing the oxide", "Core levels after adsorption of MoO2Cl2 on β-Ga₂O₃(010), changing how the surface is ended"], "slab": "The slab was cut from the bulk crystal, with 6 planes, of which the lowest 2 are held. Its back is bare and relaxed. Here its cell has 48 Ga, 74 O, Mo and 2 Cl in all, on 1.37 nm², which makes 0.73 of the added species per nm². The clean face is metastable, as a rearranged form of a slab of 120 atoms lies about 1.2 eV lower in r²SCAN+rVV10.", "definition": "A binding energy is the energy that takes one electron out of that atom's core shell, with the other electrons relaxed and the nuclei held, as in the main line of an X-ray photoelectron spectrum (XPS). It counts from the clean face's vacuum level, with the substrate's own lines held where they are on the clean face, as spectra are aligned in practice. A measured spectrum counts from the sample's Fermi level, and so lies several eV lower, so it's the distances between the lines here, the substrate's included, that compare with one. A shift is this line less the other, so that a positive one is a higher binding energy. Its initial-state part is the change in the depth of the shell's Kohn–Sham level without a hole, and its final-state part is the rest, which is negative where the hole is better screened. Satellites, multiplets and vibrations are left out.", "method": "Plane-wave PAW DFT in VASP 6.6.1, in r²SCAN, HSE06 and PBEsol, all on that one structure, with a cutoff of 450 eV, real-space projectors, Gaussian smearing of 0.05 eV, the Γ point, and the Coulomb kernel cut off across the vacuum. The PAW files are Ga_d, O, Mo_sv and Cl_GW. Each energy is the difference of two self-consistent total energies, with and without the hole (ΔSCF). The hole is spherical and has no spin, and the rest of the core is frozen. The runs have no spin. The electron leaves the slab. Our own classical correction turns the thin slab, with a hole in every cell, into a thick solid with one hole. It treats the hole as a charge in a layered dielectric (after Komsa and Pasquarello, Phys. Rev. Lett. 110, 095505, 2013), whose permittivity is the slab's own answer to a field in r²SCAN. With a hole the bands' fillings are held, with few or no empty bands, so VASP's warnings of too few bands and of their order are expected. The energy is minimised until a step gains under 3 meV, or for at most 16 steps (twice, if those still gain over 30), in PBEsol from the ground state's orbitals, and then in each other functional from the last one's. That aims at the state which grows out of the ground state, though where the hole pulls an empty level down, electrons can drift into it. Charges are Bader's, from critic2, and count the hole's own. They're only a rough guide to a shift, since a hole makes its atom's basin swell, and the border between two atoms of one element moves easily. So a species' gain of Bader electrons overstates what the hole draws from the slab, most of all where its atom is bonded to the surface. A bond here is a distance within about 0.4 Å of the sum of two covalent radii.", "scale": "", "known_errors": "Our lab check was on OH, water and small molecules on oxides, half of them on TiO₂. r²SCAN missed 14 measured shifts between two lines of one element in one sample by 0.30 eV on average, or 11% of their mean size (HSE06 by 0.31 eV and PBEsol by 0.29 eV), and by 1.1 at most, and had the right sign in 14 of the 14 of 0.2 eV or more. It missed 4 distances between lines of unlike elements by 0.34 eV on average, or 0.16% (HSE06 by 0.26 eV and PBEsol by 0.53 eV), and by 0.5 at most. That met our own marks. It had no case like this one, with such a species on this sort of substrate, so these values' errors may be larger. A transition metal's own line in a compound is less sure: r²SCAN missed 6 measured shifts of Ti, Cr, Fe and Co between gases by 0.45 eV on average, or 18% (HSE06 by 0.30 eV). The scale of Mo and Ga is set in a metallic crystal, and carries over to other materials less well. On such scales r²SCAN's binding energies of gases were off from measurements by -0.1 to +0.1 eV for Sn, -1.2 to -0.3 eV for Ti, -1.1 to -0.3 eV for Cr, +0.3 to +0.4 eV for Fe and +0.2 to +0.9 eV for Co (at most 0.3%), and no other element was tested. A distance between such a line and another element's has that error too, and shifts between like compounds should be surer. On the molecules by which we chose the PAW files, r²SCAN's shifts differed on average from those of all-electron PySCF, whose whole core relaxes, by 0.17 eV for Mo (3%; 4 molecules; 0.04 eV in the final-state part alone), 0.09 eV for Cl (3%; 7 molecules; 0.03 eV in the final-state part alone), 0.03 eV for O (2%; 8 molecules; 0.05 eV in the final-state part alone) and 0.04 eV for Ga (2%; 4 molecules; 0.29 eV in the final-state part alone). In tests on a few insulators and semiconductors, a line moved by 0.03 eV on average and 0.16 at most with the holes twice as far apart, at the same coverage (21 holes, in PBEsol); by 0.03 eV on average and 0.10 at most with a thicker slab (9 holes, in PBEsol); by 0.01 eV on average and 0.08 at most with a finer k-mesh (15 holes, in PBEsol); by 0.03 eV on average and 0.13 at most with a cutoff of 600 eV and exact projectors (9 holes, in r²SCAN). Between our thin slabs of one compound, the distance of the substrate's own lines from each other varies by up to about 0.4 eV (0.7 in SrTiO₃). No shift of a surface species from a free molecule was checked against measurements, and such a one also has the error of the face's vacuum level. The lines are for this coverage, and include the field of the species in the other cells. In three PBEsol tests outside metals, a quarter of the coverage moved a line by 0.14 to 0.37 eV, or 14 to 27% of the species' change to the vacuum level. A line also depends on its structure: bonds 0.02 Å shorter moved one molecule's Hf 4f by 0.22 eV.", "not_calculated": "The lines of 3 further sorts of atom in or beside the species.", "substrate": {"about": "Its own lines are of a hole on one atom near the clean slab's middle, which is only 4 Å under its outermost atoms, moved by their initial-state shifts to the mean of that element's atoms there.", "binding_energy_eV": {"Ga 2p3/2": {"r²SCAN": 1123.11, "HSE06": 1123.21, "PBEsol": 1122.89}, "O 1s": {"r²SCAN": 536.34, "HSE06": 536.29, "PBEsol": 536.42}}, "standard_deviation_of_those_atoms'_levels_in_r²SCAN_eV": {"Ga": 0.11, "O": 0.21}, "electronic_permittivity_in_the_slab's_middle_in_r²SCAN": 4.0, "change_of_the_vacuum_level_from_the_clean_face's_in_r²SCAN_eV": 0.41}, "lines": [{"line": "Mo 3d5/2", "atom": "Mo1", "which_is": "Mo in MoO2Cl2, bonded to 2 O and 2 Cl, and to 2 O of the surface", "atoms_like_it_with_itself": 1, "bond_lengths_ang": {"O": [1.67, 1.76], "Cl": [2.56, 2.61], "surface O": [1.88, 2.17]}, "height_over_the_clean_face's_outermost_heavy_atom_ang": 1.5, "doubt": "Its energy was slow to settle, probably as electrons drifted into a level that the hole pulls down. So every functional's value may include some or all of that transfer, and a measured line may be split, or lie higher. The functionals differ by over 1 eV, which is far more than usual.", "binding_energy_eV": {"r²SCAN": 238.27, "HSE06": 239.2, "PBEsol": 237.77}, "shifts": [{"from": "free MoO2Cl2's Mo bonded to 2 O and 2 Cl", "eV": {"r²SCAN": -1.34, "HSE06": -1.08, "PBEsol": -1.37}, "initial-state_part_in_r²SCAN_eV": 0.69, "final-state_part_in_r²SCAN_eV": -2.03}], "in_r²SCAN": {"bader_charge_without_and_with_the_hole_e": [2.65, 2.31], "species'_gain_of_bader_electrons_with_the_hole": 0.67, "correction_for_the_hole's_images_already_included_eV": 2.3}}, {"line": "Cl 2p3/2", "atom": "Cl2", "which_is": "Cl in MoO2Cl2, bonded to Mo, and to Ga of the surface", "atoms_like_it_with_itself": 2, "bond_lengths_ang": {"Mo": [2.56], "surface Ga": [2.29]}, "height_over_the_clean_face's_outermost_heavy_atom_ang": 1.9, "binding_energy_eV": {"r²SCAN": 204.62, "HSE06": 204.68, "PBEsol": 204.65}, "shifts": [{"from": "free MoO2Cl2's Cl bonded to Mo", "eV": {"r²SCAN": -1.92, "HSE06": -1.91, "PBEsol": -1.92}, "initial-state_part_in_r²SCAN_eV": -0.56, "final-state_part_in_r²SCAN_eV": -1.36}], "in_r²SCAN": {"bader_charge_without_and_with_the_hole_e": [-0.53, 0.08], "species'_gain_of_bader_electrons_with_the_hole": 0.31, "range_of_the_like_atoms'_initial-state_shifts_from_this_one_eV": [0.0, 0.2], "correction_for_the_hole's_images_already_included_eV": 2.38}}, {"line": "O 1s", "atom": "O3", "which_is": "O in MoO2Cl2, bonded to Mo, and to Ga of the surface", "atoms_like_it_with_itself": 1, "bond_lengths_ang": {"Mo": [1.76], "surface Ga": [1.89]}, "height_over_the_clean_face's_outermost_heavy_atom_ang": 1.3, "doubt": "Its energy was slow to settle, probably as electrons drifted into a level that the hole pulls down. So every functional's value may include some or all of that transfer, and a measured line may be split, or lie higher. ", "binding_energy_eV": {"r²SCAN": 536.91, "HSE06": 536.98, "PBEsol": 536.97}, "shifts": [{"from": "the substrate's own line", "eV": {"r²SCAN": 0.57, "HSE06": 0.69, "PBEsol": 0.55}, "initial-state_part_in_r²SCAN_eV": 1.14, "final-state_part_in_r²SCAN_eV": -0.57}, {"from": "free MoO2Cl2's O bonded to Mo", "eV": {"r²SCAN": -1.48, "HSE06": -1.46, "PBEsol": -1.49}, "initial-state_part_in_r²SCAN_eV": -0.03, "final-state_part_in_r²SCAN_eV": -1.45}], "in_r²SCAN": {"bader_charge_without_and_with_the_hole_e": [-0.96, -0.64], "species'_gain_of_bader_electrons_with_the_hole": 0.41, "correction_for_the_hole's_images_already_included_eV": 2.34}}, {"line": "O 1s", "atom": "O4", "which_is": "O in MoO2Cl2, bonded to Mo", "atoms_like_it_with_itself": 1, "bond_lengths_ang": {"Mo": [1.67]}, "height_over_the_clean_face's_outermost_heavy_atom_ang": 3.0, "doubt": "Its energy was slow to settle, probably as electrons drifted into a level that the hole pulls down. So every functional's value may include some or all of that transfer, and a measured line may be split, or lie higher. ", "binding_energy_eV": {"r²SCAN": 536.91, "HSE06": 537.09, "PBEsol": 536.94}, "shifts": [{"from": "the substrate's own line", "eV": {"r²SCAN": 0.57, "HSE06": 0.8, "PBEsol": 0.52}, "initial-state_part_in_r²SCAN_eV": 1.25, "final-state_part_in_r²SCAN_eV": -0.68}, {"from": "free MoO2Cl2's O bonded to Mo", "eV": {"r²SCAN": -1.48, "HSE06": -1.35, "PBEsol": -1.52}, "initial-state_part_in_r²SCAN_eV": 0.09, "final-state_part_in_r²SCAN_eV": -1.57}], "in_r²SCAN": {"bader_charge_without_and_with_the_hole_e": [-0.72, -0.48], "species'_gain_of_bader_electrons_with_the_hole": 0.47, "correction_for_the_hole's_images_already_included_eV": 2.37}}, {"line": "Ga 2p3/2", "atom": "Ga5", "which_is": "surface Ga bonded to 3 O, and to Cl of the species", "atoms_like_it_with_itself": 1, "bond_lengths_ang": {"O": [1.75, 1.86, 1.89], "species Cl": [2.28]}, "height_over_the_clean_face's_outermost_heavy_atom_ang": 0.0, "binding_energy_eV": {"r²SCAN": 1123.17, "HSE06": 1123.29, "PBEsol": 1122.97}, "shifts": [{"from": "the substrate's own line", "eV": {"r²SCAN": 0.06, "HSE06": 0.07, "PBEsol": 0.08}, "initial-state_part_in_r²SCAN_eV": 0.17, "final-state_part_in_r²SCAN_eV": -0.11}], "in_r²SCAN": {"bader_charge_without_and_with_the_hole_e": [1.83, 2.19], "correction_for_the_hole's_images_already_included_eV": 2.23}}, {"line": "O 1s", "atom": "O6", "which_is": "surface O bonded to Ga, and to Mo of the species", "atoms_like_it_with_itself": 1, "bond_lengths_ang": {"Ga": [1.85], "species Mo": [1.88]}, "height_over_the_clean_face's_outermost_heavy_atom_ang": 0.2, "binding_energy_eV": {"r²SCAN": 537.18, "HSE06": 537.2, "PBEsol": 537.22}, "shifts": [{"from": "the substrate's own line", "eV": {"r²SCAN": 0.84, "HSE06": 0.9, "PBEsol": 0.8}, "initial-state_part_in_r²SCAN_eV": 1.26, "final-state_part_in_r²SCAN_eV": -0.42}], "in_r²SCAN": {"bader_charge_without_and_with_the_hole_e": [-1.16, -0.74], "correction_for_the_hole's_images_already_included_eV": 2.27}}, {"line": "Ga 2p3/2", "atom": "Ga7", "which_is": "surface Ga bonded to 3 O, and to O of the species", "atoms_like_it_with_itself": 1, "bond_lengths_ang": {"O": [1.76, 1.83, 1.89], "species O": [1.89]}, "height_over_the_clean_face's_outermost_heavy_atom_ang": -0.2, "binding_energy_eV": {"r²SCAN": 1122.72, "HSE06": 1122.79, "PBEsol": 1122.58}, "shifts": [{"from": "the substrate's own line", "eV": {"r²SCAN": -0.39, "HSE06": -0.43, "PBEsol": -0.32}, "initial-state_part_in_r²SCAN_eV": -0.35, "final-state_part_in_r²SCAN_eV": -0.04}], "in_r²SCAN": {"bader_charge_without_and_with_the_hole_e": [1.9, 2.31], "correction_for_the_hole's_images_already_included_eV": 2.2}}, {"line": "Ga 2p3/2", "atom": "Ga8", "which_is": "surface Ga bonded to 4 O, and to Cl of the species", "atoms_like_it_with_itself": 1, "bond_lengths_ang": {"O": [1.8, 1.91, 1.95, 2.19], "species Cl": [2.29]}, "height_over_the_clean_face's_outermost_heavy_atom_ang": -0.3, "binding_energy_eV": {"r²SCAN": 1123.09, "HSE06": 1123.2, "PBEsol": 1122.88}, "shifts": [{"from": "the substrate's own line", "eV": {"r²SCAN": -0.02, "HSE06": -0.01, "PBEsol": -0.02}, "initial-state_part_in_r²SCAN_eV": 0.06, "final-state_part_in_r²SCAN_eV": -0.08}], "in_r²SCAN": {"bader_charge_without_and_with_the_hole_e": [1.86, 2.21], "correction_for_the_hole's_images_already_included_eV": 2.21}}], "agreement_of_the_functionals": {"shifts_whose_sign_they_agree_on": 8, "shifts_whose_sign_they_disagree_on": 0, "other_shifts_within_0.1_eV_of_zero_in_one_or_more": 2, "their_mean_span": "0.12 eV, or 13% of the shifts' mean size"}, "clean_face's_top_atoms'_binding_energies_in_r²SCAN_eV": ["O bonded to 2 Ga, 0.0 Å deep: 535.48", "Ga bonded to 3 O, 0.4 Å deep: 1123.61", "O bonded to 3 Ga, 0.0 Å deep: 536.66", "Ga bonded to 4 O, 0.4 Å deep: 1123.31", "Ga bonded to 6 O, 1.5 Å deep: 1123.10", "O bonded to 4 Ga, 1.7 Å deep: 536.50", "Ga bonded to 4 O, 1.5 Å deep: 1122.93", "O bonded to 3 Ga, 1.7 Å deep: 536.18"], "structure": {"about": "In Å, with z along the outward normal. The atoms with lines are numbered, and the rest of the species and the slab's nearest atoms follow.", "cell_ang": [[11.595, 0.0, 0.0], [-2.913, 11.854, 0.0], [0.0, 0.0, 21.0]], "atoms": ["Mo1 0.00 0.00 0.00", "Cl2 1.00 2.31 0.44", "O3 -0.15 -1.74 -0.18", "O4 -0.71 0.26 1.49", "Ga5 2.93 -0.42 -1.54", "O6 -1.24 0.50 -1.32", "Ga7 -0.04 -2.88 -1.69", "Ga8 1.44 2.68 -1.77", "Cl 2.40 -0.79 0.65", "O 4.43 0.48 -1.56", "O -1.58 -3.74 -1.68", "O 1.45 4.46 -1.58", "O 1.50 -3.85 -1.60", "Ga -2.91 0.31 -2.09", "O 2.78 -1.51 -3.03", "O 0.04 -1.62 -3.09", "O 1.28 0.50 -1.68", "O 2.74 2.42 -3.15", "O 0.07 2.29 -3.10", "Ga 0.06 0.29 -3.18", "O -2.93 2.18 -3.03", "Ga 1.58 2.51 -4.72", "O -2.90 -1.29 -3.01", "Ga 0.01 -2.59 -4.68", "Ga 1.44 5.43 -3.06", "Ga -2.77 -3.39 -2.99", "Ga 2.91 -0.57 -4.63", "Ga 5.58 0.34 -2.95", "O 0.10 -5.52 -3.29", "Ga 1.40 -5.67 -1.93", "Ga 4.29 3.40 -2.98", "Ga -1.45 3.38 -2.95", "O -1.28 0.37 -4.58"]}, "run_times": ["the ground state of a slab in VASP, in PBEsol and then r²SCAN and then HSE06, with its answer to a field (125 atoms): 3,980 s on 16 vCPUs (AMD EPYC).", "a core hole of a slab in VASP, in PBEsol and then r²SCAN and then HSE06, 8 runs (125 atoms): 1,744 to 3,613 s each on 16 vCPUs (AMD EPYC, Intel Xeon)."]}